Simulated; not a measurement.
{"formula": "InAl7N8", "space_group": "Cm", "property": "surface energy and band edges", "of": {"face": "(2 0 -1)", "terminations": ["InAl3, with N at 0.57 Å beneath it as cut", "3 N, with N at 0.21 Å beneath it as cut"]}, "method": {"name": "r²SCAN on a slab", "program": "dft"}, "notes": ["The cut breaks 8.7 Al–N (1.92 to 1.95 Å) and 2.9 In–N (2.11 Å) bonds per nm², for the two new faces together.", "The slab's two sides differ, so its energy and stress are their means, and any pair of numbers is in the order of the terminations.", "The slab is bare and stoichiometric. A learned potential (PET-OMat) chose its cut.", "The remaining notes are on the crystal's structure and ground state.", "The gap in r²SCAN is typically 20 to 30% too narrow, by our tests."], "caution": "Some of these results are doubtful; see the notes after them.", "structure": {"cell": {"a": 10.17, "b": 6.314, "c": 7.463, "beta": 132.77}, "sites": [["In", "2a", 0, 0, 0], ["Al", "2a", 0.0872, 0, 0.6678], ["Al", "2a", 0.5007, 0, 0.0077], ["Al", "2a", 0.5767, 0, 0.6676], ["Al", "4b", 0.2497, 0.2528, 0.5039], ["Al", "4b", 0.3372, 0.2498, 0.1753], ["N", "2a", 0.2086, 0, 0.0022], ["N", "2a", 0.277, 0, 0.6696], ["N", "2a", 0.6919, 0, 0.0059], ["N", "2a", 0.7505, 0, 0.6437], ["N", "4b", 0.0273, 0.2674, 0.1858], ["N", "4b", 0.4389, 0.2528, 0.5055]], "relaxed_in": "r²SCAN", "starting_structure": "an ordered model of a disordered alloy, made by putting other elements into a structure from the Materials Project or the Crystallography Open Database and relaxing it with the learned potential PET-OMat", "slab": {"atoms": 64, "thickness_A": 20.3, "surface_cell": {"a": 6.31, "b": 6.32, "gamma": 120.0}}}, "values": {"mean_surface_energy_J_per_m2": null, "ionisation_energy_eV": null, "electron_affinity_eV": null}, "ground_state": {"method": "r²SCAN", "program": "dft", "energy_above_hull_meV_per_atom": 46, "magnetic_order": "none"}, "notes_on_the_results": {"notes": ["As cut, the slab has an electric field inside, from a polar cut or from charge that passes between its sides, and it wasn't relaxed. Another termination of this face needn't have one. Such a field tilts a slab's levels, and makes its energy depend on its thickness. So its figures are unreliable, and none is given as a value."], "on_the_method": {"known_error": "None applies, since it gives no value."}}, "run_times": {"this_property": ["The learned potential PET-OMat, first guess at the structure, which DFT may not use (16 atoms): 8 s on 4 vCPUs (AMD EPYC).", "The learned potential PET-OMat, screening and relaxations of candidate slabs, 4 runs (at most 128 atoms): from 80 s (1 face) to 6.4 min (14 faces) on 16 vCPUs, summing to 13 min.", "r²SCAN single point, 17 runs: from 11 s (64 atoms, 4 k-points, cell with vacuum) to 4.1 min (80 atoms, 90 k-points, cell with vacuum) on 16 vCPUs (AMD EPYC), summing to 19 min.", "r²SCAN single point, 6 runs: from 11 s (16 atoms, 80 k-points) to 18 s (32 atoms, 9 k-points, cell with vacuum) on 4 vCPUs (AMD EPYC), summing to 83 s.", "r²SCAN relaxation in a fixed cell, 7 runs (cell with vacuum): from 11 s (32 atoms, 9 k-points, 5 steps) to 2.4 min (80 atoms, 42 k-points, 5 steps) on 16 vCPUs (AMD EPYC), summing to 5.0 min.", "r²SCAN single point with band energies, 2 runs (cell with vacuum): 37 s (48 atoms, 16 k-points, bands at 24 k-points) and 58 s (96 atoms, 8 k-points, bands at 17 k-points) on 16 vCPUs (AMD EPYC).", "r²SCAN single point with band energies, 2 runs (16 atoms, bands at 1 k-point): 8 s (32 k-points) and 8 s (45 k-points) on 4 vCPUs (AMD EPYC).", "HSE06 single point (16 atoms, 32 k-points): 21 s on 16 vCPUs (Intel Xeon).", "HSE06 single point, 3 runs (cell with vacuum): from 2.2 min (32 atoms, 9 k-points) to 26 min (48 atoms, 16 k-points) on 16 vCPUs (AMD EPYC), summing to 38 min.", "Together these used 21 vCPU-hours.", "These runs were for 5 cuts of its faces together."]}}